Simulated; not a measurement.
{"formula": "C19H31ClN2O", "space_group": "P1", "property": "band gap", "method": {"name": "HSE06, without phonons or spin–orbit coupling, but for the values that name the coupling", "program": "dft", "known_error": "In our tests on crystals of molecules or rare-gas atoms, HSE06's gap was 2 to 4.6 eV narrower than our G₀W₀'s and 3.8 narrower than one measured band gap, though 0.3 above one edge of absorption."}, "notes": ["Coordinates of k are in the reciprocal axes of the conventional cell."], "structure": {"cell": {"a": 7.173, "b": 7.176, "c": 9.733, "alpha": 102.44, "beta": 95.29, "gamma": 110.61}, "sites": [["C", "1a", 0, 0, 0], ["C", "1a", 0.0054, 0.4328, 0.2394], ["C", "1a", 0.0811, 0.3316, 0.4657], ["C", "1a", 0.1756, 0.5405, 0.168], ["C", "1a", 0.2785, 0.5222, 0.5251], ["C", "1a", 0.2817, 0.7298, 0.5094], ["C", "1a", 0.3793, 0.6631, 0.2704], ["C", "1a", 0.5161, 0.3695, 0.9314], ["C", "1a", 0.6132, 0.8955, 0.8476], ["C", "1a", 0.65, 0.9535, 0.9963], ["C", "1a", 0.7137, 0.3624, 0.7295], ["C", "1a", 0.7245, 0.415, 0.8906], ["C", "1a", 0.7701, 0.8908, 0.7749], ["C", "1a", 0.843, 0.0057, 0.0738], ["C", "1a", 0.871, 0.059, 0.2353], ["C", "1a", 0.8957, 0.347, 0.5231], ["C", "1a", 0.9096, 0.893, 0.2939], ["C", "1a", 0.919, 0.3932, 0.6856], ["C", "1a", 0.9636, 0.9439, 0.851], ["H", "1a", 0.0253, 0.5522, 0.7353], ["H", "1a", 0.0621, 0.8991, 0.2855], ["H", "1a", 0.0849, 0.9393, 0.7934], ["H", "1a", 0.1126, 0.2051, 0.4942], ["H", "1a", 0.1513, 0.0401, 0.0587], ["H", "1a", 0.1282, 0.6451, 0.1202], ["H", "1a", 0.1752, 0.2539, 0.2765], ["H", "1a", 0.1948, 0.4289, 0.08], ["H", "1a", 0.3069, 0.5391, 0.6401], ["H", "1a", 0.3672, 0.9373, 0.3927], ["H", "1a", 0.401, 0.4868, 0.4819], ["H", "1a", 0.448, 0.5586, 0.2967], ["H", "1a", 0.4165, 0.2083, 0.8816], ["H", "1a", 0.4815, 0.7616, 0.216], ["H", "1a", 0.4448, 0.4666, 0.8949], ["H", "1a", 0.4635, 0.8611, 0.7893], ["H", "1a", 0.5238, 0.3956, 0.047], ["H", "1a", 0.5296, 0.9652, 0.0533], ["H", "1a", 0.6093, 0.2015, 0.682], ["H", "1a", 0.6475, 0.4571, 0.6838], ["H", "1a", 0.7344, 0.0784, 0.2647], ["H", "1a", 0.7428, 0.8479, 0.6586], ["H", "1a", 0.7986, 0.3253, 0.9347], ["H", "1a", 0.7665, 0.2011, 0.4769], ["H", "1a", 0.8207, 0.5783, 0.9375], ["H", "1a", 0.8015, 0.7427, 0.2293], ["H", "1a", 0.8532, 0.4641, 0.4885], ["H", "1a", 0.8625, 0.3577, 0.1639], ["H", "1a", 0.8907, 0.9059, 0.4052], ["H", "1a", 0.9813, 0.2912, 0.7252], ["H", "1a", 0.9839, 0.5432, 0.3259], ["O", "1a", 0.2232, 0.8377, 0.5975], ["N", "1a", 0.0415, 0.2704, 0.3019], ["N", "1a", 0.3625, 0.7959, 0.4002], ["Cl", "1a", 0.4375, 0.1927, 0.2785]], "relaxed_in": "r²SCAN+rVV10", "starting_structure": "a measured one from the Crystallography Open Database"}, "values": {"band_gap_eV": 5.7, "gap_type": "indirect", "valence_top_at": "zone-boundary point k = (0.5, −0.5, 0)", "conduction_bottom_at": "zone-boundary point k = (0, 0.5, −0.5)", "least_direct_gap_eV": 5.75, "least_direct_gap_at": "zone-boundary point k = (0.5, −0.5, 0)", "band_gap_with_spin_orbit_eV": 5.7}, "ground_state": {"method": "r²SCAN+rVV10", "program": "dft", "energy_above_hull_meV_per_atom": 109, "band_gap_eV": 4.61, "magnetic_order": "none"}, "notes_on_the_results": {"notes": ["Spin–orbit coupling doesn't change the gap in r²SCAN on this structure, and so is taken not to change HSE06's."]}, "run_times": {"this_property": ["HSE06 single point with band energies (54 atoms, 12 k-points, bands at 6 k-points): 24 s on 16 vCPUs (AMD EPYC).", "r²SCAN single point, 2 runs (54 atoms): 7 s (24 k-points) and 25 s (100 k-points) on 16 vCPUs (AMD EPYC).", "r²SCAN single point with band energies, 2 runs (54 atoms, 24 k-points): 19 s (bands at 44 k-points) and 31 s (bands at 92 k-points) on 16 vCPUs (AMD EPYC).", "r²SCAN+SOC single point with band energies (54 atoms, 24 k-points, with a search for the band edges over many further k-points): 86 s on 16 vCPUs (AMD EPYC).", "Together these used 51 vCPU-minutes.", "Of these, the runs added for a study of the band edges with spin–orbit coupling (methods run: r²SCAN, r²SCAN+SOC) used 45 vCPU-minutes.", "A calculation may also rest on runs that weren't added for it."]}}